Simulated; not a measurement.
{"formula": "C6H6BrClKNO3S", "space_group": "P2_1/c", "property": "spin–orbit splittings at the band edges", "method": {"name": "r²SCAN with spin–orbit coupling", "program": "dft", "known_error": "In our tests on 11 semiconductors with no atom heavier than tellurium, r²SCAN's split-off energies were typically 5% under the measured ones (in Carrier and Wei, arXiv:cond-mat/0403409), while its gaps are usually too narrow, and its spin splittings have had only one test against measurement (Sakano et al., arXiv:1205.3005)."}, "notes": ["The bands, and so the gap, were made self-consistent with spin–orbit coupling, with no atom moved.", "The crystal has an inversion, which with time reversal keeps every level twofold, so no band's spins are split.", "Coordinates of k are in the reciprocal axes of the conventional cell.", "The remaining notes are on the crystal's structure and ground state.", "The gap in r²SCAN+rVV10 is typically 20 to 30% too narrow, by our tests."], "values": {"r²SCAN_gap_without_the_coupling_eV": 3.21, "r²SCAN_gap_with_the_coupling_eV": 3.21, "valence_top_at": "zone-boundary point k = (0.5, 0, −0.5)", "conduction_bottom_at": "Γ", "valence_spin_splitting_meV": 0, "valence_spin_splitting_coefficient_α_eV_Å": 0, "conduction_spin_splitting_meV": 0, "conduction_spin_splitting_coefficient_α_eV_Å": 0}, "structure": {"cell": {"a": 15.489, "b": 9.92, "c": 6.65, "beta": 99.96}, "sites": [["K", "4e", 0.0591, 0.1147, 0.3779], ["C", "4e", 0.266, 0.0569, 0.8823], ["C", "4e", 0.3067, 0.1819, 0.8936], ["C", "4e", 0.3065, 0.5566, 0.3174], ["C", "4e", 0.3896, 0.1944, 0.8419], ["C", "4e", 0.3889, 0.5448, 0.264], ["C", "4e", 0.4298, 0.0807, 0.779], ["O", "4e", 0.0511, 0.7021, 0.8617], ["O", "4e", 0.099, 0.0047, 0.7673], ["O", "4e", 0.1441, 0.1667, 0.047], ["N", "4e", 0.1617, 0.5897, 0.5932], ["H", "4e", 0.0782, 0.6645, 0.7521], ["H", "4e", 0.0971, 0.7416, 0.4381], ["H", "4e", 0.2743, 0.2694, 0.9427], ["H", "4e", 0.2747, 0.6542, 0.3124], ["H", "4e", 0.4221, 0.2086, 0.3504], ["H", "4e", 0.4219, 0.6324, 0.2168], ["S", "4e", 0.1609, 0.0392, 0.951], ["Br", "4e", 0.2452, 0.5649, 0.8394], ["Cl", "4e", 0.4651, 0.5938, 0.7767]], "relaxed_in": "r²SCAN+rVV10", "starting_structure": "a measured one from the Crystallography Open Database"}, "ground_state": {"method": "r²SCAN+rVV10", "program": "dft", "energy_above_hull_meV_per_atom": 347, "magnetic_order": "none"}, "notes_on_the_results": {"notes": ["Without the coupling, neither edge is a threefold level that lies clear of the other bands, so no split-off energy is given."]}, "run_times": {"this_property": ["r²SCAN single point, 2 runs (80 atoms): 13 s (12 k-points) and 29 s (40 k-points) on 16 vCPUs (AMD EPYC).", "r²SCAN single point with band energies, 2 runs (80 atoms, 12 k-points): 26 s (bands at 20 k-points) and 47 s (bands at 46 k-points) on 16 vCPUs (AMD EPYC).", "r²SCAN+SOC single point with band energies (80 atoms, 12 k-points, with a search for the band edges over many further k-points): 55 s on 16 vCPUs (AMD EPYC).", "Together these used 45 vCPU-minutes."]}}